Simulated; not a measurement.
{"conductor": "CoSi2 (fluorite)", "space_group": "Fm-3m (225)", "shape": "a free-standing wire along [100]", "atoms_in_the_bare_cut's_repeat": "Co8Si16", "nominal_diameter_nm_at_r²SCAN's_lattice": 0.85, "series": ["The wires of CoSi2 (fluorite) along [100]", "Conductors' bare wires of about 0.8 nm in diameter"], "about": "The ballistic conductance counts the channels that are open along the current, with the atoms at rest. It's the most that this perfect periodic structure could pass, with ideal contacts, and isn't a resistivity: a real line conducts far less once it's longer than a mean free path, and roughness can scatter its surface's states most.", "method": "Plane-wave PAW DFT in VASP, in r²SCAN, PBEsol and RPBE, at 450 eV, with the datasets Si and Co, about 11 Å of vacuum and no dipole correction. The structure is r²SCAN's, and in PBEsol and RPBE it's scaled evenly to that method's own bulk volume, without being relaxed again. The self-consistent run, which gives the work function, has a Gaussian smearing of 0.06 eV, and k-points that span 60 Å or more. In its fixed potential we took the bands and their slopes at 36 k-points in r²SCAN, on a mesh that is 3 times as fine near the Fermi level. Our own script then continued each level linearly across its cell of that mesh, found the chemical potential at 300 K, and averaged the number of open channels over the electrons' energies. The bulk's values are calculated likewise, along the same direction. The nominal diameter and cross-section are those of a cylinder that holds the conductor's atoms at the bulk's mean volume for an atom. The excess energy is at 0 K, over as much of the bulk crystal as its atoms make. 1 fΩ m² is 10⁻¹⁵ Ω m², and one quantum is 77.5 µS.", "structure_found_by": "Of the round cuts of about this diameter through the crystal, we took the one that breaks the fewest bonds for its girth and keeps near the formula, by a count of bonds and not by DFT. It keeps r²SCAN's bulk lattice along its axis, in the shortest repeat. PBEsol relaxed all its atoms, both as cut and from a shaken start with no symmetry. The shaken one ended 0.029 eV lower, and r²SCAN then relaxed that. Longer repeats and other packings weren't searched, so it needn't be the lowest form, and a real wire might reconstruct or break up. r²SCAN's relaxation has 0.1 eV of smearing, and k-points that span 40 Å or more. With those it also tried a start with parallel moments and one with mixed signs. The cell is 0.047 eV lower with moments, so it was relaxed again with them, and the other methods start from those. Each method's final run also started from larger moments, whose state is taken, with no further relaxation, if it's over 3 meV lower. r²SCAN was also searched again with its final run's settings, from parallel and mixed moments, and the lowest settled state is taken if it's over 3 meV lower, in that method alone and with no further relaxation. Another magnetic order may be lower still.", "tests": "Our sums gave free electrons' exact conductance within 1% in one, two and three dimensions, but they can miscount at a node or a small gap, usually upwards, unless the mesh there is very fine. Several metals' bulk conductances are within about 1% of those that a second code, our DFT code, gave by another method, and CoSi's and CuAl2's within 3%. A finer mesh moved most tested bulks' by at most about 1%. In six wires, of Cu, Ru, Mo, NiAl, CoSi and NbAs, a cutoff of 600 eV, 5 Å more vacuum or denser k-points in the self-consistent run moved r²SCAN's conductance by at most 1.3%, its excess energy by 0.2% and its work function by 0.09 eV (2%). Two other settings matter more. ", "lab_check": "The conductance hasn't been checked against measurements. The work functions missed our check, on 24 clean faces of ten elements, in films of 1.5 nm or more, against Derry, Kern and Worth's recommended values (as arXiv:1902.07811 quotes them). On average r²SCAN's were 0.28 eV (5.9%) off, PBEsol's 0.20 eV (4.2%) and RPBE's 0.41 eV (8.7%), mostly too low, where our mark was 5%. Their changes between faces were 38 to 43% off, against a mark of 35%, though about 89% had the right sign.", "doubts": ["Some of these results are doubtful; see the notes after them."], "results": {"r²SCAN": {"ballistic_conductance_along": {"[100]": {"in_quanta_of_2e2_over_h": 1.46, "per_area_of_the_cross_section_per_fOhm_m2": 0.201, "the_bulk's_per_fOhm_m2": 0.793, "over_the_bulk's": 0.253, "quanta_with_the_chemical_potential_shifted_by_eV": {"-0.2": 2.46, "-0.1": 2.13, "+0.1": 2.52, "+0.2": 3.22}, "percent_in_the_up_spin": 48, "conductivity_over_the_bulk's_if_all_states_had_one_lifetime": 0.0855}}, "density_of_states_at_the_chemical_potential_per_eV_and_atom_of_the_conductor": 0.25, "the_bulk's_density_of_states": 0.32, "work_function_eV": 4.61, "excess_energy_eV_per_atom": 0.811, "excess_energy_per_nominal_surface_J_m2": 2.2, "moments_in_the_atoms'_spheres_muB": {"least": -1.31, "most": 1.45, "sum": 1.11}}, "PBEsol": {"lengths_scaled_by": 0.9999, "ballistic_conductance_along": {"[100]": {"in_quanta_of_2e2_over_h": 2.91, "per_area_of_the_cross_section_per_fOhm_m2": 0.4, "the_bulk's_per_fOhm_m2": 0.806, "over_the_bulk's": 0.496, "quanta_with_the_chemical_potential_shifted_by_eV": {"-0.2": 5.16, "-0.1": 2.87, "+0.1": 2.45, "+0.2": 2.8}, "conductivity_over_the_bulk's_if_all_states_had_one_lifetime": 0.169}}, "density_of_states_at_the_chemical_potential_per_eV_and_atom_of_the_conductor": 0.43, "the_bulk's_density_of_states": 0.337, "work_function_eV": 4.7, "excess_energy_eV_per_atom": 0.85, "excess_energy_per_nominal_surface_J_m2": 2.31, "moments_in_the_atoms'_spheres_muB": "none"}, "RPBE": {"lengths_scaled_by": 1.0134, "ballistic_conductance_along": {"[100]": {"in_quanta_of_2e2_over_h": 2.36, "per_area_of_the_cross_section_per_fOhm_m2": 0.315, "the_bulk's_per_fOhm_m2": 0.787, "over_the_bulk's": 0.401, "quanta_with_the_chemical_potential_shifted_by_eV": {"-0.2": 3.65, "-0.1": 2.54, "+0.1": 2.53, "+0.2": 3.9}, "percent_in_the_up_spin": 48, "conductivity_over_the_bulk's_if_all_states_had_one_lifetime": 0.12}}, "density_of_states_at_the_chemical_potential_per_eV_and_atom_of_the_conductor": 0.469, "the_bulk's_density_of_states": 0.354, "work_function_eV": 4.55, "excess_energy_eV_per_atom": 0.67, "excess_energy_per_nominal_surface_J_m2": 1.77, "moments_in_the_atoms'_spheres_muB": {"least": -0.54, "most": 0.69, "sum": 0.09}}}, "agreement_on_the_conductance_per_area": {"[100]": {"range_across_methods_as_percent_of_their_mean": 65, "it_is": "below the bulk's in every method"}}, "inside_the_wire": {"about": "In r²SCAN. The shares of the conductance along [100] weigh each state by its projections on the atoms' spheres, which favour d orbitals.", "a_bond_joins_atoms_of_the_ideal_cut_within_A": 2.76, "percent_of_the_bulk's_bonds_lost": 27, "mean_change_in_a_bond's_length_percent": -0.5, "widest_distance_across_between_nuclei_A": 8.0, "percent_of_atoms_that_lost_a_bond": 75, "percent_of_the_conductance_on_those": 84}, "structure_in_r²SCAN": {"repeat_A": [[5.3132, 0.0, 0.0]], "currents'_directions": {"[100]": [1.0, 0.0, 0.0]}, "atoms_A": [["Co", -0.015, 4.137, 7.579], ["Si", 1.333, 5.9, 7.118], ["Si", 3.964, 5.907, 7.116], ["Si", 3.998, 3.618, 9.347], ["Si", 1.3, 3.619, 9.338], ["Co", 2.655, 5.378, 8.878], ["Si", 4.116, 3.926, 5.528], ["Si", 1.178, 3.927, 5.53], ["Si", 1.175, 2.079, 7.335], ["Si", 4.119, 2.077, 7.333], ["Co", 2.649, 5.734, 5.277], ["Co", 2.651, 1.831, 9.147], ["Co", -0.005, 7.689, 7.284], ["Co", -0.004, 3.74, 11.194], ["Si", 3.853, 7.447, 9.123], ["Si", 1.448, 7.444, 9.122], ["Si", 1.452, 5.584, 10.928], ["Si", 3.85, 5.585, 10.933], ["Co", 2.647, 2.186, 5.595], ["Si", 4.064, 7.526, 5.353], ["Si", 1.251, 7.54, 5.368], ["Si", 3.872, 1.988, 11.101], ["Si", 1.466, 2.027, 11.126], ["Co", -0.006, 7.31, 10.877]], "their_moments_muB": [-0.13, 0.0, 0.0, 0.0, 0.0, 0.13, 0.0, 0.0, 0.0, 0.0, -0.1, 0.4, 0.14, 0.46, 0.0, 0.0, -0.01, -0.01, 1.45, 0.0, 0.0, 0.03, 0.02, -1.32]}, "notes_on_the_results": {"doubts": ["It has moments in r²SCAN, unlike the bulk in these runs. r²SCAN tends to overestimate a metal's moments, so they may be too large or spurious.", "The methods differ by over half on the largest moment, which is part of their spread.", "In r²SCAN the conductance changes by over half within 0.1 eV of the chemical potential, so a small error in the levels would move it much.", "In r²SCAN a start from larger moments didn't settle or gave no result."]}, "run_times": ["r²SCAN relaxation of a bulk crystal, in VASP, 2 runs (3 atoms): 20 to 49 s each on 16 vCPUs (AMD EPYC).", "r²SCAN bands of a bulk crystal, in VASP (3 atoms): 301 s on 32 vCPUs (AMD EPYC).", "PBEsol relaxation of a bulk crystal, in VASP, 2 runs (3 atoms): 12 to 26 s each on 16 vCPUs (AMD EPYC).", "PBEsol bands of a bulk crystal, in VASP (3 atoms): 138 s on 32 vCPUs (AMD EPYC).", "RPBE relaxation of a bulk crystal, in VASP, 2 runs (3 atoms): 9 to 20 s each on 16 vCPUs (AMD EPYC).", "RPBE bands of a bulk crystal, in VASP (3 atoms): 169 s on 32 vCPUs (AMD EPYC).", "PBEsol relaxation of a wire, in VASP, 2 runs (24 atoms): 234 to 613 s each on 32 vCPUs (AMD EPYC, Intel Xeon).", "r²SCAN relaxation of a wire, in VASP, 2 runs (24 atoms): 399 to 592 s each on 32 vCPUs (AMD EPYC, Intel Xeon).", "r²SCAN single point of a wire, in VASP, 5 runs (24 atoms): 256 to 2,860 s each on 32 vCPUs (AMD EPYC, Intel Xeon).", "r²SCAN relaxation of a wire, in VASP, which ended unfinished (24 atoms): 1,040 s on 32 vCPUs (Intel Xeon).", "r²SCAN bands of a wire, in VASP (24 atoms): 1,432 s on 32 vCPUs (AMD EPYC).", "r²SCAN single point of a bulk crystal, in VASP (3 atoms): 101 s on 16 vCPUs (AMD EPYC).", "PBEsol bands of a wire, in VASP (24 atoms): 1,786 s on 32 vCPUs (AMD EPYC).", "PBEsol single point of a wire, in VASP (24 atoms): 416 s on 32 vCPUs (AMD EPYC).", "PBEsol single point of a bulk crystal, in VASP (3 atoms): 36 s on 16 vCPUs (Intel Xeon).", "RPBE bands of a wire, in VASP (24 atoms): 1,465 s on 32 vCPUs (AMD EPYC).", "RPBE single point of a wire, in VASP (24 atoms): 294 s on 32 vCPUs (AMD EPYC).", "RPBE single point of a bulk crystal, in VASP (3 atoms): 31 s on 16 vCPUs (AMD EPYC)."]}